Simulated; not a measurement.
{"material": "amorphous SiO₂/largely crystalline HfO₂ with an oxide layer of 50% Sc and 50% Tc", "family": "dipole layers between amorphous silica and largely crystalline hafnia", "design": {"dopant": "Sc", "codopant": "Tc", "share": 50}, "added_cations_1e14_per_cm2": {"Sc": 3.63, "Tc": 3.63}, "method": "Learned potentials made this structure. NEP89 quenched the two films, and PET-MAD relaxed them, and then, with every mass set to 25 u, melted the middle of the stack at 5000 K, held it at 3200 K for 4.5 ps, cooled it to 1400 K in 9 ps and then to 100 K, and relaxed it. r²SCAN at 500 eV (PAW, Γ point, dipole correction) then relaxed it for up to 12 steps, towards 0.12 eV/Å. Atoms tagged 0 stayed where the potentials put them, and those tagged 2 moved as one body. The undoped stacks' and crystalline oxides' values were calculated beforehand in the DFT code, with the same PAW files. A threshold shift is the vacuum step of a blank, which is the same stack with a layer of HfO₂, less this stack's. In trials with Tc alone, no chain of bonds joined the silica to the hafnia in 8 of 11 cells. The shift of such a cell is that of two separate faces with the oxide between them, and not of a bonded gate stack.", "check_against_measurements": "This method missed its check: for six elements, differences between mean shifts were 0.32 V off, where 0.25 was allowed and predicting no change gives 0.44. That supports a large change's direction, and not its size. The other quantities are unchecked. Measured with Sc alone, in other stacks: −0.05 V for a whole film of its oxide, with fixed charge taken out (Adachi et al., ECS Transactions 11(4), 157, 2007). No measured shift was compared for Tc.", "limits": "There is no silicon channel, gate metal or fixed charge, and the layer was put at the interface by hand. The potentials have no explicit long-range electrostatics. PET-MAD's energies favour large dipoles more than r²SCAN's do, so it probably exaggerates differences between layers. The slab's free faces can set its gap. The melt's height is fixed by an assumed volume for each oxide, which the added thickness mostly repeats.", "note": "This is one small glass. Its step scatters from glass to glass by 0.6 to 1.2 V, depending on the layer, so only the mean of many is a prediction. A state's shares are as the DFT code divides it among the atoms, and another division would give other shares.", "zero_of_the_shifts": "The blank only adds HfO₂ to HfO₂, which should shift nothing, yet its vacuum step lies 0.26 ± 0.05 V from that of the stack with no layer, for an unknown cause. So the zero of these shifts is unsure by about that much, and those from the blank were mostly more negative than the measured ones. This layer's mean shift is negative from the blank and positive from the stack with no layer, so the calculation doesn't show which way it moves a threshold.", "threshold_shift_of_all_cells_V": {"mean": -0.241, "standard_error": 0.084, "cells": 105, "mean_from_the_stack_with_no_layer": 0.039}, "r2SCAN": {"vacuum_step_hafnia_less_silica_eV": -0.436, "slab_gap_eV": 1.164, "highest_filled_state_shares": {"O": 0.95, "Si": 0.0, "Hf": 0.05, "Sc": 0.0, "Tc": 0.0}, "lowest_empty_state_shares": {"O": 0.47, "Si": 0.0, "Hf": 0.03, "Sc": 0.0, "Tc": 0.49}, "threshold_shift_V": -0.562, "largest_force_left_eV_per_angstrom": 0.535, "dopants": {"Sc": {"effective_coordination_number": 4.46, "oxygen_bond_angstrom": 2.044, "share_of_its_oxygens_on_Si": 0.06, "share_of_its_oxygens_on_Hf": 0.78}, "Tc": {"effective_coordination_number": 4.0, "oxygen_bond_angstrom": 1.732, "share_of_its_oxygens_on_Si": 0.0, "share_of_its_oxygens_on_Hf": 0.47}}, "Si_O_Si_bridges": 47, "oxygens_on_one_Si": 2, "O_O_bonds": 0}, "structure_from_the_learned_potentials": {"cell_angstrom": [10.5, 10.5, 31.0], "elements": "O O Si Si Si Si O Si O O O Si O O O O O O O O Si Si Si Si O O O O O O O Si O O O O O O Si O Si O O O Si Si Si Si O O Si Si Si O O O Si O O O O O O Si Si Si O O O O O O Hf O O O Hf O Hf O O Hf Hf O Hf O O O O Hf O Hf Hf O O O O O O O O O O O O O O O O Hf O O Hf Hf O Hf O O O O Hf Hf Hf O Hf Hf Hf Hf O O O O O O Hf O O O O Hf Hf O O Hf O Sc Sc Sc O Tc O O Tc Tc Sc O O O O O O Tc O O O O O O O O O O", "tags": "0100001111100111010100100100001000100110110110111110111110110001001100001121112222212221222111221122212121111112122221121212122112112221121121211111111111111111111111111111", "positions_angstrom": [[1.488, 1.186, 7.186], [3.641, 1.486, 10.083], [5.208, 3.607, 6.53], [2.001, 6.512, 8.751], [0.108, 1.765, 7.88], [2.524, 10.424, 6.96], [0.345, 3.791, 11.281], [8.172, 1.041, 12.359], [3.47, 3.257, 11.956], [4.015, 0.574, 12.509], [6.965, 2.172, 12.32], [10.142, 4.735, 8.18], [2.964, 9.984, 8.478], [9.721, 8.783, 10.552], [4.762, 9.635, 10.456], [8.443, 0.592, 13.869], [0.076, 7.246, 5.386], [8.753, 8.097, 12.874], [6.92, 10.474, 6.398], [6.023, 9.234, 12.793], [5.449, 0.636, 6.732], [6.545, 5.991, 6.671], [4.124, 4.711, 11.774], [3.738, 6.014, 6.395], [5.057, 3.62, 8.146], [6.572, 3.796, 10.217], [7.717, 6.801, 5.915], [5.443, 2.107, 6.053], [2.614, 6.814, 5.562], [1.752, 9.341, 6.028], [2.303, 7.122, 10.216], [5.653, 4.68, 9.209], [9.348, 0.839, 7.371], [1.266, 7.563, 7.754], [7.225, 8.011, 10.829], [9.539, 5.99, 7.359], [3.376, 6.123, 7.98], [3.503, 8.439, 12.337], [9.543, 4.732, 11.01], [9.103, 8.836, 6.501], [4.609, 9.601, 12.081], [0.267, 1.754, 9.49], [10.342, 3.314, 7.4], [9.537, 1.708, 11.835], [6.879, 3.686, 11.796], [9.23, 7.217, 6.315], [3.211, 1.693, 11.63], [7.117, 7.999, 12.491], [4.503, 5.184, 10.267], [9.152, 4.481, 9.449], [0.336, 2.172, 11.062], [4.172, 0.146, 9.357], [2.476, 7.301, 11.828], [8.299, 4.415, 12.018], [9.893, 6.263, 11.235], [1.011, 7.776, 12.4], [9.975, 7.762, 11.815], [7.96, 9.428, 8.595], [1.618, 1.484, 11.761], [7.81, 0.008, 11.134], [6.523, 4.466, 6.104], [3.907, 4.44, 5.967], [3.986, 0.092, 6.212], [8.163, 9.221, 10.204], [1.427, 7.761, 6.138], [8.323, 10.082, 7.169], [5.592, 4.458, 12.607], [3.179, 5.885, 12.398], [5.176, 6.732, 6.204], [1.083, 5.178, 8.791], [6.45, 5.825, 8.322], [5.37, 0.556, 8.352], [7.552, 1.704, 21.511], [1.895, 9.1, 17.988], [7.497, 4.234, 23.792], [8.014, 2.653, 16.904], [5.669, 5.546, 14.733], [9.231, 2.925, 21.642], [7.498, 8.015, 25.17], [0.502, 6.768, 23.589], [3.997, 4.24, 23.801], [5.748, 5.351, 24.075], [3.996, 8.018, 25.176], [0.46, 5.719, 20.026], [5.748, 0.107, 24.083], [0.497, 4.239, 23.801], [9.247, 1.469, 25.563], [5.858, 2.892, 21.573], [2.246, 1.474, 25.571], [3.997, 2.77, 25.194], [5.748, 1.471, 25.561], [2.297, 9.599, 20.231], [0.502, 7.1, 21.516], [2.268, 2.908, 21.494], [2.248, 9.166, 25.607], [2.247, 3.919, 25.614], [4.173, 3.085, 19.686], [2.96, 1.63, 17.249], [9.244, 3.914, 25.612], [0.5, 9.493, 23.791], [3.99, 1.521, 23.608], [9.151, 8.078, 21.79], [2.246, 6.724, 25.554], [0.449, 8.694, 20.188], [7.496, 1.516, 23.606], [7.346, 0.452, 19.905], [0.011, 1.651, 16.509], [5.745, 5.596, 21.936], [0.351, 3.127, 19.722], [5.611, 4.432, 20.246], [7.396, 8.377, 19.974], [3.985, 6.769, 23.59], [7.448, 6.99, 21.487], [0.499, 8.016, 25.176], [5.749, 9.162, 25.602], [2.247, 0.112, 24.088], [7.497, 9.489, 23.784], [4.574, 9.903, 15.52], [5.19, 7.195, 15.819], [3.996, 9.494, 23.791], [5.663, 9.506, 20.292], [0.497, 2.769, 25.195], [4.016, 1.791, 21.385], [9.248, 6.719, 25.543], [0.568, 1.777, 21.377], [9.247, 5.35, 24.075], [2.247, 5.356, 24.08], [3.912, 6.994, 21.499], [5.79, 0.345, 21.941], [5.75, 3.916, 25.613], [7.476, 5.491, 19.948], [2.197, 0.384, 21.91], [5.746, 6.722, 25.541], [0.499, 1.521, 23.608], [7.497, 2.767, 25.191], [5.694, 8.116, 21.782], [9.294, 0.384, 21.806], [9.246, 9.16, 25.601], [9.202, 5.592, 21.935], [9.367, 4.451, 20.252], [9.249, 0.106, 24.084], [4.003, 5.624, 19.996], [7.496, 6.763, 23.587], [1.238, 2.077, 17.982], [2.189, 3.929, 18.068], [9.257, 0.444, 15.673], [2.215, 4.459, 20.084], [3.963, 3.262, 17.427], [7.286, 7.047, 17.706], [5.652, 8.883, 16.281], [5.562, 9.223, 17.964], [4.029, 0.365, 20.02], [7.434, 1.653, 18.155], [7.464, 5.394, 17.602], [9.096, 9.429, 20.318], [4.586, 4.263, 15.659], [5.983, 4.501, 18.088], [2.235, 5.662, 21.939], [2.261, 8.19, 21.766], [5.78, 1.542, 17.807], [1.311, 6.894, 16.389], [0.684, 8.319, 17.013], [0.062, 9.358, 15.729], [6.509, 6.76, 13.281], [7.312, 5.168, 15.821], [8.379, 0.241, 17.658], [3.961, 8.375, 19.948], [7.742, 2.86, 19.538], [9.048, 4.857, 18.028], [9.854, 7.96, 17.997], [1.016, 0.742, 19.608], [7.212, 9.282, 15.733]]}, "structure_after_r2SCAN": {"cell_angstrom": [10.5, 10.5, 31.0], "elements": "O O Si Si Si Si O Si O O O Si O O O O O O O O Si Si Si Si O O O O O O O Si O O O O O O Si O Si O O O Si Si Si Si O O Si Si Si O O O Si O O O O O O Si Si Si O O O O O O Hf O O O Hf O Hf O O Hf Hf O Hf O O O O Hf O Hf Hf O O O O O O O O O O O O O O O O Hf O O Hf Hf O Hf O O O O Hf Hf Hf O Hf Hf Hf Hf O O O O O O Hf O O O O Hf Hf O O Hf O Sc Sc Sc O Tc O O Tc Tc Sc O O O O O O Tc O O O O O O O O O O", "tags": "0100001111100111010100100100001000100110110110111110111110110001001100001121112222212221222111221122212121111112122221121212122112112221121121211111111111111111111111111111", "positions_angstrom": [[1.488, 1.186, 7.186], [3.619, 1.481, 10.077], [5.208, 3.607, 6.53], [2.001, 6.512, 8.751], [0.108, 1.765, 7.88], [2.524, 10.424, 6.96], [0.336, 3.8, 11.29], [8.112, 1.049, 12.223], [3.417, 3.256, 11.925], [3.992, 0.576, 12.491], [6.92, 2.179, 12.255], [10.142, 4.735, 8.18], [2.964, 9.984, 8.478], [9.723, 8.816, 10.569], [4.737, 9.621, 10.446], [8.366, 0.487, 13.679], [0.076, 7.246, 5.386], [8.722, 8.065, 12.844], [6.92, 10.474, 6.398], [6.022, 9.241, 12.721], [5.449, 0.636, 6.732], [6.545, 5.991, 6.671], [4.09, 4.692, 11.736], [3.738, 6.014, 6.395], [5.057, 3.62, 8.146], [6.595, 3.806, 10.183], [7.717, 6.801, 5.915], [5.443, 2.107, 6.053], [2.614, 6.814, 5.562], [1.752, 9.341, 6.028], [2.297, 7.112, 10.221], [5.653, 4.68, 9.209], [9.348, 0.839, 7.371], [1.266, 7.563, 7.754], [7.237, 8.009, 10.767], [9.539, 5.99, 7.359], [3.376, 6.123, 7.98], [3.481, 8.443, 12.337], [9.533, 4.734, 11.003], [9.103, 8.836, 6.501], [4.584, 9.603, 12.066], [0.292, 1.764, 9.48], [10.342, 3.314, 7.4], [9.474, 1.737, 11.732], [6.871, 3.696, 11.759], [9.23, 7.217, 6.315], [3.175, 1.686, 11.619], [7.097, 8.0, 12.415], [4.482, 5.168, 10.242], [9.151, 4.471, 9.444], [0.324, 2.185, 11.047], [4.172, 0.146, 9.357], [2.466, 7.296, 11.833], [8.286, 4.421, 12.01], [9.872, 6.273, 11.186], [0.992, 7.747, 12.395], [9.963, 7.756, 11.801], [7.96, 9.428, 8.595], [1.582, 1.47, 11.764], [7.743, 0.045, 10.999], [6.523, 4.466, 6.104], [3.907, 4.44, 5.967], [3.986, 0.092, 6.212], [8.168, 9.221, 10.175], [1.427, 7.761, 6.138], [8.323, 10.082, 7.169], [5.565, 4.433, 12.537], [3.188, 5.883, 12.389], [5.176, 6.732, 6.204], [1.083, 5.178, 8.791], [6.45, 5.825, 8.322], [5.37, 0.556, 8.352], [7.52, 1.759, 21.065], [2.125, 9.031, 17.435], [7.497, 4.216, 23.302], [8.246, 2.801, 16.838], [5.559, 5.545, 14.536], [9.227, 2.922, 21.24], [7.498, 7.997, 24.681], [0.502, 6.75, 23.1], [3.997, 4.222, 23.312], [5.748, 5.332, 23.586], [3.995, 8.0, 24.687], [0.466, 5.606, 19.573], [5.748, 0.088, 23.594], [0.497, 4.221, 23.312], [9.247, 1.451, 25.074], [5.798, 2.891, 21.216], [2.246, 1.456, 25.081], [3.997, 2.752, 24.705], [5.747, 1.453, 25.072], [2.286, 9.531, 19.73], [0.517, 7.033, 21.013], [2.257, 2.857, 20.94], [2.247, 9.148, 25.118], [2.247, 3.9, 25.125], [4.269, 3.003, 19.191], [2.886, 1.488, 16.861], [9.244, 3.896, 25.123], [0.5, 9.475, 23.302], [3.99, 1.503, 23.118], [9.21, 8.084, 21.326], [2.246, 6.706, 25.065], [0.458, 8.541, 19.568], [7.496, 1.498, 23.116], [7.339, 0.557, 19.37], [-0.057, 1.56, 16.084], [5.776, 5.591, 21.444], [0.228, 3.01, 19.235], [5.664, 4.378, 19.804], [7.451, 8.463, 19.533], [3.985, 6.751, 23.101], [7.478, 7.028, 21.02], [0.499, 7.998, 24.686], [5.749, 9.144, 25.113], [2.247, 0.094, 23.599], [7.497, 9.471, 23.295], [4.607, 9.885, 15.127], [5.068, 7.181, 15.648], [3.996, 9.475, 23.302], [5.647, 9.482, 19.831], [0.497, 2.751, 24.706], [4.005, 1.755, 20.914], [9.248, 6.701, 25.054], [0.533, 1.729, 20.908], [9.247, 5.332, 23.586], [2.247, 5.338, 23.59], [3.932, 6.941, 21.005], [5.819, 0.334, 21.431], [5.75, 3.898, 25.124], [7.498, 5.574, 19.456], [2.17, 0.343, 21.41], [5.745, 6.704, 25.052], [0.499, 1.503, 23.119], [7.497, 2.749, 24.702], [5.699, 8.098, 21.305], [9.277, 0.386, 21.316], [9.246, 9.141, 25.111], [9.19, 5.594, 21.449], [9.332, 4.401, 19.811], [9.249, 0.088, 23.595], [4.019, 5.541, 19.531], [7.496, 6.745, 23.098], [1.163, 2.006, 17.551], [2.155, 3.823, 17.638], [9.379, 0.184, 15.309], [2.223, 4.435, 19.614], [3.923, 3.097, 17.042], [7.376, 7.17, 17.285], [5.648, 8.857, 15.933], [5.633, 9.328, 17.58], [4.006, 0.316, 19.556], [7.415, 1.641, 17.741], [7.513, 5.502, 17.242], [9.2, 9.432, 19.88], [4.53, 4.184, 15.354], [5.999, 4.663, 17.668], [2.247, 5.636, 21.451], [2.257, 8.151, 21.246], [5.83, 1.67, 17.14], [2.073, 7.043, 15.426], [1.156, 8.195, 16.264], [0.407, 9.331, 15.13], [6.424, 6.748, 13.099], [7.302, 5.197, 15.477], [8.264, 0.228, 17.097], [3.988, 8.322, 19.455], [7.551, 2.967, 19.226], [9.111, 5.013, 17.628], [10.376, 7.448, 17.075], [0.914, 0.618, 19.136], [7.218, 9.07, 15.328]]}, "run_times": ["melt and quench of 2 cells with the learned potential PET-MAD, 64 runs (172 atoms): 2,296 to 7,483 s each on 4 vCPUs (AMD EPYC, Intel Xeon).", "r²SCAN relaxation, 128 runs (172 atoms): 174 to 1,281 s each on 16 vCPUs (AMD EPYC, Intel Xeon).", "HSE06 single point, 4 runs (172 atoms): 741 to 2,002 s each on 16 vCPUs (AMD EPYC, Intel Xeon)."]}